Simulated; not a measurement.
{"material": "Im-3m Mo(110) on P6/mmm NbB₂(10-11)", "family": "joints between two conductors", "design": {"substrate": "NbB2", "film": "Mo", "fit": 1}, "method": "One abrupt interface between two stoichiometric slabs in vacuum, at 0 K, with the film strained to the substrate. Indices are on the axes of each space group's standard setting. Each crystal was relaxed beforehand in r²SCAN+rVV10 in VASP. The learned potential PET-MAD ranked its faces and endings, and with D3 chose the arrangement, and but for magnetic metals and some other magnets set the film's thinning and inner displacements and each slab's far face, which DFT holds as they are. r²SCAN+rVV10 in our DFT code (PAW, 480 eV, dipole correction) relaxed up to 6 Å on each side of the interface, and the same atoms of each slab alone, for up to three pairs of endings. The values are those of the pair with the highest work of separation less the cost of its two cuts, which is the potential's less what the bare slabs gain in DFT.", "check_against_measurements": {"summary": "The works were compared with published values for 30 pairs. The 6 pairs of solid elements, whose values rest on estimated surface energies, were 0.27 J/m² off (root mean square), but the 24 of a metal on a carbide, nitride or boride, mostly measured as liquid drops and then raised by 28% (the median by which the solid metals' calculated surface energies exceed their liquids' measured surface tensions), were 1.3 J/m² too high on average, and their differences hardly beat predicting none (1.15 against 1.26 J/m²). The work functions of 41 faces, nearly all of elements, were 0.31 eV off, and 0.11 eV too low on average. Works between other compounds, and the distance, are unchecked. About a fifth of the library was added after this comparison: most of its magnets, ordered alloys and semimetals, every crystal of over 24 atoms, and those with Pr, Nd or a noble gas.", "properties": {"work of separation": {"bar": "missed, with an error in a change of 1.18 J/m², against a bar of 0.45 and 1.44 for predicting no change", "least_change_taken_as_resolved": "1.45 J/m²"}, "contact potential": {"bar": "missed, with an error in a change of 0.41 eV, against a bar of 0.30 and 0.82 for predicting no change", "least_change_taken_as_resolved": "0.45 eV"}}}, "warnings": ["Nothing tests how far the two crystals would react in time, or whether this interface could be grown. Other faces, endings or oxygen contents can give very different values."], "substrate": {"formula": "NbB2", "space_group": "P6/mmm", "lattice_lengths_A": [3.098, 3.098, 3.32], "face": "(10-11)", "cells_in_the_ending": 1, "outer_planes_before_relaxing": "B, Nb at 0.3 Å, B at 0.7 Å, B at 2.1 Å", "on_the_relaxed_bare_face": "each element's outermost atom lies at a depth of 0.0 Å for B and 0.4 Å for Nb", "bare_work_function_eV": 4.41}, "film": {"formula": "Mo", "space_group": "Im-3m", "lattice_lengths_A": [3.149, 3.149, 3.149], "face": "(110)", "cells_in_the_ending": 1, "outer_planes_before_relaxing": "Mo, Mo at 2.2 Å", "note": "The lattice lengths are the unstrained crystal's, and the bare levels the strained film's.", "bare_work_function_eV": 4.85}, "fit": "4 cells of Mo(110) on 2 of NbB₂(10-11), with [001] along [1-210], in 26.4 Å² and 60 atoms; the film is strained by −1.6% and −4.2% in the plane and +2.2% along its normal", "values": {"work_of_separation_J_per_m2": 4.54, "shortest_distance_across_A": 2.33, "contact_potential_eV": 0.43}, "standard_errors": {}, "definitions": {"work_of_separation_J_per_m2": "The energy to part the interface into two relaxed slabs, with the film still strained.", "shortest_distance_across_A": "The shortest distance between an atom of the substrate and one of the film.", "contact_potential_eV": "The film's work function less the substrate's, on the bare faces that join."}, "search": ["the learned potential PET-MAD, with D3's dispersion, relaxed 32 placings, and has a work of separation of 4.98 J/m² for this one", "NbB₂ ends, before relaxing and in one cell of its face, in B, Nb at 0.3 Å, B at 0.7 Å, B at 2.1 Å"], "other_endings": [], "bonding": "shortest distance across 2.33 Å (Mo–B, the film's atom first); contacts within 1.17 times their covalent radii and 0.7 Å of both atoms' shortest: Mo–B 26.5 per nm² at 2.33–2.62 Å, Mo–Nb 22.7 per nm² at 2.68–3.03 Å", "structure": {"cell_A": [[3.098, 0.0, 0.0], [0.0, 8.537, 0.0], [0.0, 0.0, 38.4]], "symbols": "B Nb B B Nb B B Nb B B Nb B B Nb B B Nb B B Nb B B Nb B B Nb B B Nb B B Nb B B Nb B Mo Mo Mo Mo Mo Mo Mo Mo Mo Mo Mo Mo Mo Mo Mo Mo Mo Mo Mo Mo Mo Mo Mo Mo", "substrate_atoms": 36, "positions_from_the_learned_potential_A": [[0.0, 1.91, 7.03], [1.55, 0.12, 7.42], [1.55, 2.54, 7.44], [1.55, 3.64, 9.06], [0.0, 1.81, 9.42], [0.0, 4.22, 9.75], [1.55, 1.08, 11.15], [1.55, 3.49, 11.5], [0.0, 1.62, 11.85], [3.1, 2.75, 13.24], [1.55, 0.88, 13.6], [1.55, 3.28, 13.93], [3.1, 0.15, 15.35], [3.1, 2.53, 15.69], [1.55, 0.71, 16.07], [1.55, 1.84, 17.59], [3.1, 8.49, 17.73], [3.1, 2.44, 18.2], [1.55, 6.18, 7.03], [0.0, 4.39, 7.42], [0.0, 6.81, 7.44], [0.0, 7.91, 9.06], [1.55, 6.07, 9.42], [1.55, 8.48, 9.75], [3.1, 5.35, 11.15], [0.0, 7.76, 11.5], [1.55, 5.89, 11.85], [1.55, 7.02, 13.24], [0.0, 5.16, 13.56], [0.0, 7.57, 13.94], [1.55, 4.41, 15.26], [1.55, 6.83, 15.67], [3.1, 4.98, 15.95], [3.1, 6.06, 17.43], [1.55, 4.28, 17.55], [1.55, 6.6, 18.16], [3.09, 7.69, 31.37], [1.54, 7.69, 29.16], [3.09, 7.69, 26.89], [1.54, 7.67, 24.63], [3.09, 7.65, 22.39], [1.55, 7.76, 20.19], [3.09, 3.42, 31.37], [1.54, 3.42, 29.16], [3.09, 3.42, 26.89], [1.54, 3.44, 24.62], [3.09, 3.47, 22.34], [1.54, 3.35, 20.06], [1.54, 1.28, 31.37], [3.09, 1.29, 29.16], [1.54, 1.29, 26.89], [3.09, 1.29, 24.64], [1.55, 1.3, 22.43], [3.09, 1.28, 20.25], [1.54, 5.55, 31.37], [3.09, 5.56, 29.16], [1.54, 5.56, 26.89], [3.09, 5.55, 24.62], [1.54, 5.54, 22.27], [3.1, 5.65, 19.76]], "relaxed_positions_A": [[0.0, 1.91, 7.03], [1.55, 0.12, 7.42], [1.55, 2.54, 7.44], [1.55, 3.64, 9.06], [0.0, 1.81, 9.42], [0.0, 4.22, 9.75], [1.55, 1.08, 11.15], [1.55, 3.49, 11.5], [0.0, 1.62, 11.85], [3.1, 2.75, 13.24], [1.55, 0.9, 13.58], [1.55, 3.29, 13.94], [3.1, 0.18, 15.34], [3.1, 2.56, 15.71], [1.55, 0.73, 16.07], [1.55, 1.87, 17.57], [3.1, 8.52, 17.74], [3.1, 2.48, 18.21], [1.55, 6.18, 7.03], [0.0, 4.39, 7.42], [0.0, 6.81, 7.44], [0.0, 7.91, 9.06], [1.55, 6.07, 9.42], [1.55, 8.48, 9.75], [3.1, 5.35, 11.15], [0.0, 7.76, 11.5], [1.55, 5.89, 11.85], [1.55, 7.02, 13.24], [-0.0, 5.18, 13.55], [-0.0, 7.58, 13.95], [1.55, 4.45, 15.28], [1.55, 6.86, 15.68], [3.1, 5.01, 15.98], [3.1, 6.1, 17.42], [1.55, 4.3, 17.58], [1.55, 6.63, 18.18], [3.1, 7.74, 31.4], [1.55, 7.75, 29.19], [3.09, 7.75, 26.92], [1.55, 7.73, 24.66], [3.09, 7.7, 22.41], [1.55, 7.82, 20.19], [3.1, 3.47, 31.4], [1.55, 3.48, 29.19], [3.09, 3.48, 26.92], [1.55, 3.48, 24.65], [3.09, 3.53, 22.36], [1.54, 3.42, 20.11], [1.55, 1.34, 31.4], [3.1, 1.34, 29.19], [1.55, 1.34, 26.92], [3.09, 1.34, 24.67], [1.55, 1.35, 22.45], [3.1, 1.33, 20.24], [1.55, 5.61, 31.4], [3.1, 5.61, 29.19], [1.55, 5.61, 26.92], [3.09, 5.6, 24.66], [1.55, 5.6, 22.3], [3.1, 5.68, 19.79]], "largest_force_eV_per_A": 0.042}, "run_times": ["structure search with the learned potential PET-MAD and D3 (60 atoms): 107 s on 16 vCPUs (AMD EPYC).", "r²SCAN+rVV10 relaxation of a slab in our DFT code, 3 runs (24 to 60 atoms): 21 to 56 s each on 16 vCPUs (AMD EPYC).", "r²SCAN+rVV10 single point of a slab in our DFT code, 3 runs (24 to 60 atoms): 10 to 58 s each on 16 vCPUs (AMD EPYC)."]}